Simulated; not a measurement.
{"formula": "C15H18ClNO", "space_group": "P2_1", "property": "band gap", "method": {"name": "HSE06, without phonons or spin–orbit coupling, but for the values that name the coupling", "program": "dft", "known_error": "In our tests on crystals of molecules or rare-gas atoms, HSE06's gap was 2 to 4.6 eV narrower than our G₀W₀'s and 3.8 narrower than one measured band gap, though 0.3 above one edge of absorption."}, "structure": {"cell": {"a": 8.491, "b": 8.92, "c": 9.264, "beta": 113.71}, "sites": [["C", "2a", 0.005, -0.0098, 0.3771], ["C", "2a", 0.0214, 0.1445, 0.4016], ["C", "2a", 0.1027, 0.7406, 0.6993], ["C", "2a", 0.1361, 0.4322, 0.7485], ["C", "2a", 0.1747, 0.6315, 0.3167], ["C", "2a", 0.1802, 0.7212, 0.1823], ["C", "2a", 0.2065, 0.0677, 0.1417], ["C", "2a", 0.2458, 0.6833, 0.8242], ["C", "2a", 0.2609, 0.529, 0.8482], ["C", "2a", 0.2601, 0, 0.018], ["C", "2a", 0.327, 0.7671, 0.1759], ["C", "2a", 0.3459, 0.6357, 0.4599], ["C", "2a", 0.3802, 0.7875, 0.9328], ["C", "2a", 0.493, 0.6052, 0.4095], ["C", "2a", 0.502, 0.7272, 0.2973], ["H", "2a", 0.1038, 0.9156, 0.4543], ["H", "2a", 0.0588, 0.7523, 0.0876], ["H", "2a", 0.0894, 0.861, 0.683], ["H", "2a", 0.0702, 0.6716, 0.3469], ["H", "2a", 0.0679, 0.0564, 0.1059], ["H", "2a", 0.1314, 0.1903, 0.4993], ["H", "2a", 0.1495, 0.3126, 0.7717], ["H", "2a", 0.1398, 0.5153, 0.278], ["H", "2a", 0.2713, 0.0164, 0.2568], ["H", "2a", 0.3445, 0.5554, 0.5486], ["H", "2a", 0.3707, 0.4844, 0.9467], ["H", "2a", 0.3643, 0.7467, 0.5155], ["H", "2a", 0.4059, 0.8775, 0.8658], ["H", "2a", 0.3839, 0.0995, 0.4887], ["H", "2a", 0.4143, 0.1917, 0.7606], ["H", "2a", 0.4382, 0.329, 0.6363], ["H", "2a", 0.4997, 0.7273, 0.9976], ["H", "2a", 0.4727, 0.496, 0.3502], ["O", "2a", 0.247, 0.0708, 0.8998], ["N", "2a", 0.3244, 0.8586, 0.0478], ["Cl", "2a", 0.2542, 0.2638, 0.1634]], "relaxed_in": "r²SCAN+rVV10", "starting_structure": "a measured one from the Crystallography Open Database"}, "values": {"band_gap_eV": 5.25, "gap_type": "direct", "valence_top_at": "Γ", "conduction_bottom_at": "Γ", "least_direct_gap_eV": 5.25, "band_gap_with_spin_orbit_eV": 5.25}, "ground_state": {"method": "r²SCAN+rVV10", "program": "dft", "energy_above_hull_meV_per_atom": 185, "band_gap_eV": 4.33, "magnetic_order": "none"}, "notes_on_the_results": {"notes": ["Spin–orbit coupling doesn't change the gap in r²SCAN on this structure, and so is taken not to change HSE06's.", "The remaining notes are on the crystal's structure and ground state.", "Its volume ends 8% smaller than in the measured structure from which it began. The calculation leaves out thermal and zero-point expansion."]}, "run_times": {"this_property": ["HSE06 single point with band energies (72 atoms, 12 k-points, bands at 6 k-points): 23 s on 16 vCPUs (AMD EPYC).", "r²SCAN single point, 2 runs (72 atoms): 7 s (16 k-points) and 24 s (72 k-points) on 16 vCPUs (AMD EPYC).", "r²SCAN single point with band energies, 2 runs (72 atoms, 16 k-points): 8 s (bands at 6 k-points) and 26 s (bands at 68 k-points) on 16 vCPUs (AMD EPYC).", "r²SCAN+SOC single point with band energies (72 atoms, 16 k-points, with a search for the band edges over many further k-points): 98 s on 16 vCPUs (AMD EPYC).", "Together these used 50 vCPU-minutes.", "Of these, the runs added for a study of the band edges with spin–orbit coupling (methods run: r²SCAN, r²SCAN+SOC) used 43 vCPU-minutes.", "A calculation may also rest on runs that weren't added for it."]}}